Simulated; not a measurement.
{"film": "RhAl", "face": "RhAl(110)", "precursor": "Rh(Me-amd)(CO)2", "co_reactants": ["Al(CH3CH(CH2)CH3)3"], "abbreviations": {"CH3CH(CH2)CH3": "isobutyl, C4H9", "HMe-amd": "N,N'-dimethylacetamidine, C4H10N2", "Me-amd": "N,N'-dimethylacetamidinate, C4H9N2"}, "about": "A calculated cycle of thermal atomic layer deposition (ALD), in growth on one face of the film itself, so it says nothing of nucleation on another material. Its values are calculated, and use a measurement only where they say so. The precursor and the process may never have been tried, and volatility wasn't calculated. * marks an adsorbed species, (g) a gas and (s) a solid. Formulas show which atoms are joined, and no multiple bonds.", "caveat": "In rev-vdW-DF2's tests of this slab with Cl, CO and an adatom, a finer k-mesh than the energies' moved an energy of adsorption by up to 0.04 eV (2.3%), a wider cell (where the site was the same) by 0.009 eV (0.5%), and more held layers by 0.06 eV (3.7%), where the percentages are of those energies' mean size.", "series": ["Thermal ALD on RhAl(110) with Al(CH3CH(CH2)CH3)3, in which the metal's precursor changes", "Thermal ALD on RhAl(110) from Rh(Me-amd)(CO)2, in which the co-reactant changes", "Thermal ALD from Rh(Me-amd)(CO)2 and Al(CH3CH(CH2)CH3)3, in which the film or its face changes"], "conditions": "Rh(Me-amd)(CO)2 at 10 Pa for 2 s, then Al(CH3CH(CH2)CH3)3 at 100 Pa for 10 s, each followed by 5 s in vacuum.", "method": {"slab": "The slab was cut from the crystal at rev-vdW-DF2's lattice (a = 2.990 Å), and is 6.4 Å thick, with its lowest 50% of atoms held and Al and Rh outermost. In rev-vdW-DF2 it had the lowest surface energy of 8 endings of 5 low-index faces that aren't polar, each in its smallest cell, at chemical potentials midway between those of the film's equilibria with its two neighbouring solids.", "dft": "Plane-wave PAW DFT in our DFT code. Each adsorbed fragment and each step was calculated alone on a slab about 11 to 14 Å wide. Learned potentials proposed poses and paths, and rev-vdW-DF2 gave the structures and the adsorbates' harmonic vibrations. r²SCAN+rVV10, optB88-vdW and RPBE are single points on those. optB88-vdW is close kin to rev-vdW-DF2, so their agreement shows little. RPBE has no dispersion, and can leave a molecule unbound on those structures, which acts as a false barrier to its landing, so its kinetics means little for bulky precursors.", "network": "The steps were listed by rule: the loss of each ligand, the scissions of small fragments, chosen transfers of H and of ligands, and the ways to volatile products. A step outside that list may be faster. A metal complex or silane that any of our cycles doses is taken only in the pose in which it lands, even where a step makes it on the face. Some have a form that is lower by 0.2 to about 2 eV, so such a step can be far too slow. A larger ligand breaks down only by the one or two routes that a rough search with the learned potential PET-MAD found easiest, and takes H in one order. That choice matters: for one Ru precursor, adding other cycles' carbon fragments cut the growth 7 to 600 times, and the precursor's own deposition thousands of times. The co-reactant by itself runs on all this cycle's steps, which depend on the precursor's ligands, so its own deposit, and whether growth counts as self-limited, can differ greatly between cycles on one face.", "rates": "Harmonic transition-state theory, on the adsorbates' own modes less a saddle's lowest, with those under 50 cm⁻¹ raised to that, and ideal gases with their full entropy. There's no tunnelling, and equivalent paths count once. Diffusion and a molecule's landing in its adsorbed state are assumed to have no barrier. An atom joins or leaves a solid, with no barrier, as a bare adatom. On a flat face a lone one usually lies well above the solid, so the last ligand may leave more easily at a real step or island. A metal atom can also do so with one of the face's O, as at a kink, and in a further run with one halogen. Either can give etching, which may or may not be real. Where DFT's layers of a compound film's own elements, or of Al or Zn, gather into islands, atoms also pass straight between those and the solids, which can speed etching as well as growth, though a step's values are a lone adatom's. Other atoms first have to leave theirs.", "simulation": "Our own mean-field rate equations, with 15 sites a nm² and nothing fitted to measurements, ran from the clean face for up to 100 cycles. Residues can go on building up for thousands, so even a growth that isn't marked as still changing may later fall, or stop. By-products never return, one with a metal, Si or B but no C or H leaves no faster than its vapour pressure in that functional allows (where it isn't also a reactant, and the calculated solids and 100 Pa of O2 can make it up; RPBE's is often many powers of ten above the others', and can give false etching), and the face keeps its structure. In a cycle, residues stay on top and block the face, and a solid that their chemical potentials favour is only noted. The precursor was also run by itself, on the steps that all its cycles on this face share, and once more with its metal's carbides, nitrides, oxides and phosphides free to grow and one atomic layer of the film within reach. Any carbon of its own can also become graphite, with no barrier, in a third such run, and in no other. In those three its own O, and its N except on a nitride, are crowded as its other fragments are. No other solid has a surface of its own, so the model can miss the growth of an oxide that ends a real window. The cycles ended sooner only where they repeated exactly, or were very slow to integrate. Any others are marked as still changing if their deposit varied by over 5% plus 0.005 atoms a nm² in the last 30, unless they swing. A swing's mean can depend on the time steps. The metal and each calculated compound of the film's two elements can grow, with no barrier to nucleation or to mixing, though a bare metal atom reaches a compound only through its pure solid, and one atomic layer of the earlier film can react in each cycle, or in the whole of a reactant's run by itself. Many windows rest on that depth. Bare foreign adatoms that are under 1e-20 a site name no solid, unless the face also holds islands of them, or bare carbon chains.", "crowding": "A fragment's binding weakens as in DFT's layers of it, or of one with the same two or more atoms other than H, and steeply beyond the densest, which a small cell can make too sharp for a large ligand. Any other, and NH3, is raised by the layer's spreading pressure times its van der Waals footprint, and if it's volatile by at most its binding. Any attraction in DFT's layers is left out, unless single atoms gather into islands. A gas with a calculated vapour pressure counts as volatile above 1e-4 Pa, a sharp switch that can itself start or stop the growth. Only this cycle's own layers lend their curves, so another cycle on this face may crowd the same fragment differently. A molecule that may lie on top of the layer takes almost no room, so one that evaporates slowly can pile up past a layer. A metal complex's saddle is raised as its reactants are, and any other by the mean of its two sides. There are no hydrogen bonds between unlike species, so NH3 and H2O are hindered too much. In 5678 of our rev-vdW-DF2 calculations of a fragment or a saddle in a layer of another, made after this rule was chosen, the mean rise was 0.52 eV, and 0.80 eV by this rule, whose mean error was 0.50 eV (77% of the rises' mean size). 40% of those layers were of O, CO, Cl or F, and 75% on pure metals. A full layer can jam, since a step's products need their whole size in it, which can give a false lack of growth. Growth can be very sensitive to those sizes: making one residue 7% smaller cut one cycle's a hundredfold, and giving fragments that differ only in H their own sizes, in place of one, moved some onsets by over 200 K, in several functionals alike. The model also assumes that H crowds only H, that bare metal atoms crowd only each other, that a co-reactant's own O, N, halogen, Si, B, Al or Zn species crowd only each other (but for O beside a halide or oxide precursor), and that all the rest crowd each other. In DFT's layers those groups do crowd each other. The assumption stands in for a real layer's defects and for reactions on top of it, so the groups' amounts can add up to more than a real face holds. One further run has a single group. Where a layer was calculated in two cells, and its lone fragment binds more strongly in the wider one than in the narrower, that gain counts as part of the crowding here, also for the fragments that take its curve, and so isn't in the printed steps."}, "checks_against_measurements": ["This model missed our pass mark against published processes (70% of each outcome right, and temperatures within 50 K, better than guessing their median and 75% in order). So did an earlier version, whose cases guided its changes. It ran at its own doses, on flat faces, and is fitted to no case, but wasn't built blind to any. Growth counted, self-limited or not, at any temperature that the paper tried, unless one foreign solid stayed favoured. The figures are rev-vdW-DF2's. Its new cases are too few for a pass. Of 6 processes that grew the metal, it grew it in 3, but all of those are just old cases with one more dose. In 6 that grew an oxide or a nitride, it grew no metal, but nothing else either. For 7 precursors, its temperatures of decomposition were a mean 219 K from the published ones (42% of the absolute temperature; +162 K with its sign), or 120 K (23%; +40 K) if their carbon can become graphite, against 85 K for guessing their median. Many of the published ones are only upper bounds, and one is disputed. On the old cases, which are no test of the changes, it grew the metal in 19 of the 24 that did (RPBE in 4, and rev-vdW-DF2 in 2 if every adsorbate crowds every other), and wrongly in 3 of the 11 that didn't. It was off by 78 K (16%; +58 K) in 18 lowest reported temperatures of growth, against 47 K for guessing, and by 267 K (50%; +255 K) in 8 of decomposition, or 126 K (24%; +37 K) with graphite, against 86 K. Temperatures outside 50 to 650 °C count as those ends, and without graphite 9 of the 15 precursors didn't decompose below 650 °C. Most of the processes that grew the metal burn the ligands of Ru, Rh or Ir, and none confirms the model's growth from a chloride, or of a silicide or an aluminide.", "Against the tabulated enthalpies of 26 whole reactions of 12 precursors (halides, carbonyls and RuO₄), for each molecule of precursor, the mean absolute error was 1.57 eV (47% of the mean size) in rev-vdW-DF2, 1.59 (47%) in r²SCAN+rVV10, 1.94 (57%) in optB88-vdW and 1.76 (52%) in RPBE. Every one was too far uphill in every method, so the methods' spread doesn't show this error. VASP repeated three of them in all but RPBE, and was a further 0.05 to 0.36 eV uphill (2% to 13% of the error). In rev-vdW-DF2, 93 differences between them of over 0.3 eV (5.1 on average) were 15% off, and 95% had the right sign. So rev-vdW-DF2 missed our pass mark (0.5 eV and 15%). For 3 that burn two precursors' ligands, the mean absolute error was 5.53 eV (8.9% of the mean size) in rev-vdW-DF2, 4.46 (7.1%) in r²SCAN+rVV10, 5.67 (9.1%) in optB88-vdW and 4.88 (7.8%) in RPBE. So rev-vdW-DF2 missed our pass mark (the same).", "Against 15 barriers of small molecules on Ru, Rh, Ir and NiAl, derived from measurements (three are those of functionals that match molecular beams, one of them RPBE), the mean absolute error was 0.41 eV (46% of the mean size) in rev-vdW-DF2, 0.50 (55%) in r²SCAN+rVV10, 0.35 (39%) in optB88-vdW and 0.16 (18%) in RPBE. On average rev-vdW-DF2 put the 7 from the gas 0.56 eV (77%) too low, the 5 splittings on the surface 0.29 eV (31%) too low and the 3 recombinations 0.28 eV (22%) too high. In rev-vdW-DF2, 29 differences between them of over 0.2 eV (0.87 on average) were 58% off, and 86% had the right sign. So rev-vdW-DF2 missed our pass mark (0.2 eV and 25%, with differences under 50% off and 85% right in sign). RPBE met it. Trends between faces are barely tested. No measured case had a halogen, a precursor or a large ligand, or was on Mo or a silicide.", "Against 9 binding energies of H, O and small molecules on Ru, Rh and Ir, derived from measurements, the mean absolute error was 0.33 eV (29% of the mean size) in rev-vdW-DF2, 0.49 (43%) in r²SCAN+rVV10, 0.33 (29%) in optB88-vdW and 0.29 (25%) in RPBE. In rev-vdW-DF2, all of them were too strong. RPBE's error is mostly that of NH₃ and two alkanes, which it binds too weakly or not at all. In rev-vdW-DF2, 7 differences between them of over 0.2 eV (0.61 on average) were 25% off, and 100% had the right sign. So rev-vdW-DF2 missed our pass mark (0.2 eV and 25%, with differences under 50% off and 85% right in sign). Trends between faces are barely tested. No measured case had a halogen, a precursor or a large ligand, or was on Mo or a compound."], "this_network": {"fragments": 88, "steps": {"with a saddle": 135, "with no saddle on their lowest proposed path": 1, "with an estimated top": 1}, "layers": 20}, "how_steps_are_given": "Each functional's list is the reaction energy and the barrier (electronic, in eV), and log10 of the rate constant per second at 200, 300 and 400 °C. All are for the bare face, and count from reactants that lie apart, so crowding changes them. A rate is the constant times each reactant's coverage, and a landing's is for one site at its dose's pressure. The bonds and the prefactor are rev-vdW-DF2's, and the prefactor goes with the electronic barrier at 300 °C. The lists of fastest steps rank only scissions, chosen transfers and desorption, and not additions or most other reverse steps, which may be faster.", "cycle": {"simulation": "rev-vdW-DF2's at 75 °C", "outcome": "unlimited growth, off the film's composition", "its last cycle's balance for each Rh atom, to two figures, without traces but with side reactions, which an endless supply of gas can make huge": "Rh(Me-amd)(CO)2(g) → Rh(s) + 0.97 CH3NC(CH3)NCH2(g) + 2 CO(g) + 0.5 H2(g)", "doubt": "For its gases to leave at 75 °C, the model's crowding has to weaken their binding: CH3NC(CH3)NCH2's by at least 1.1 eV. On a real face they may stay, or react in another way.", "route": "One closed route along that cycle's net flows, for one unit of Rh. Others run beside it, so its net reaction needn't be the balance. On balance this route takes up no Al(CH3CH(CH2)CH3)3.", "net": {"reaction": "Rh(Me-amd)(CO)2(g) → Rh(s) + CH3NC(CH3)NCH2(g) + 2 CO(g) + 1/2 H2(g)", "electronic energy, and free energy at 200, 300 and 400 °C with each gas at 1 bar, in eV": {"rev-vdW-DF2": [2.49, 0.56, 0.22, -0.12], "r²SCAN+rVV10": [2.68, 0.76, 0.41, 0.07], "optB88-vdW": [2.44, 0.52, 0.17, -0.17], "RPBE": [2.4, 0.48, 0.14, -0.2]}, "agreement": "The functionals agree on the sign at 300 °C, where they differ by up to 0.27 eV, or 115% of its mean size.", "by_other_methods": {"about": "Enthalpy at 298 K, partly from measurement. The gases and the solid's free atoms are in each method, in Gaussians, with rev-vdW-DF2's vibrations. The atoms condense by their elements' measured enthalpies of sublimation (CRC Handbook, 2000), and a compound forms from its elements in rev-vdW-DF2. It has no spin–orbit coupling, whose lowering of a heavy atom would put deposition further downhill. No rate or simulation uses it. Against the tabulated enthalpies of 12 reductions of gaseous halides and oxides by H₂, the mean absolute error was 0.46 eV (20% of the mean size) in ωB97M-V, 0.55 (23%) in ωB97M(2) and 0.35 (15%) in CCSD(T). So ωB97M-V missed our pass mark (0.5 eV and 15%). On the 26 reactions by which the slabs' methods were checked, the mean absolute error was 0.72 eV (21% of the mean size) in ωB97M-V, 0.85 (25%) in ωB97M(2) and 0.32 (9.4%) in CCSD(T). On the 3 that burn ligands, the mean absolute error was 1.68 eV (2.7% of the mean size) in ωB97M-V, 1.68 (2.7%) in ωB97M(2) and 0.32 (2.1%) in CCSD(T) (on the 1 that gave a value). No scored case had Rh or Ir.", "enthalpy_at_25_°C_eV": {"CCSD(T)": 1.55, "ωB97M-V": 1.14, "ωB97M(2)": 1.81}}}, "doses": [{"dose": "Rh(Me-amd)(CO)2", "sum": "Rh(Me-amd)(CO)2(g) → Rh(s) + CH3NC(CH3)NCH2(g) + 2 CO(g) + 1/2 H2(g)", "steps": [{"step": "Rh(Me-amd)(CO)2(g) → Rh(Me-amd)(CO)2*", "rev-vdW-DF2": [-3.02, 0.0, 3.7, 3.7, 3.6], "r²SCAN+rVV10": [-3.42, 0.0, 3.7, 3.7, 3.6], "optB88-vdW": [-3.05, 0.0, 3.7, 3.7, 3.6], "RPBE": [-1.01, 0.0, 3.7, 3.7, 3.6]}, {"step": "Rh(Me-amd)(CO)2* → Rh(CO)2* + Me-amd*", "rev-vdW-DF2": [-0.73, 0.07, 12.2, 12.4, 12.4], "r²SCAN+rVV10": [-0.75, 0.09, 12.0, 12.2, 12.3], "optB88-vdW": [-0.72, 0.04, 12.6, 12.7, 12.7], "RPBE": [-0.83, 0.02, 12.8, 12.8, 12.8], "bonds_at_the_saddle": "Rh–N 2.59 Å", "log10_prefactor": 13.0}, {"step": "Me-amd* → CH3NC(CH3)NCH2* + H*", "rev-vdW-DF2": [-0.12, 0.69, 6.5, 7.6, 8.3], "r²SCAN+rVV10": [-0.16, 0.66, 6.8, 7.8, 8.5], "optB88-vdW": [-0.02, 0.79, 5.4, 6.6, 7.5], "RPBE": [0.13, 0.91, 4.2, 5.6, 6.7], "bonds_at_the_saddle": "C–H 1.54 Å", "log10_prefactor": 13.6}, {"step": "CH3NC(CH3)NCH2* → CH3NC(CH3)NCH2(g)", "rev-vdW-DF2": [2.6, 2.6, -7.7, -3.0, 0.2], "r²SCAN+rVV10": [2.86, 2.86, -10.5, -5.3, -1.7], "optB88-vdW": [2.6, 2.6, -7.7, -3.0, 0.2], "RPBE": [1.14, 1.14, 7.9, 9.8, 11.2], "log10_prefactor": 19.8}, {"step": "Rh(CO)2* → Rh(CO)* + CO*", "rev-vdW-DF2": [0.37, 0.65, 6.3, 7.5, 8.4], "r²SCAN+rVV10": [0.34, 0.61, 6.8, 8.0, 8.8], "optB88-vdW": [0.32, 0.63, 6.5, 7.7, 8.5], "RPBE": [0.16, 0.62, 6.7, 7.8, 8.6], "bonds_at_the_saddle": "Rh–C 2.63 Å", "log10_prefactor": 13.3}, {"step": "Rh(CO)* → Rh* + CO*", "rev-vdW-DF2": [0.17, 0.42, 8.1, 8.8, 9.4], "r²SCAN+rVV10": [0.16, 0.38, 8.6, 9.2, 9.7], "optB88-vdW": [0.18, 0.46, 7.7, 8.5, 9.1], "RPBE": [0.15, 0.56, 6.6, 7.6, 8.4], "bonds_at_the_saddle": "Rh–C 2.50 Å", "log10_prefactor": 12.6}, {"step": "CO* → CO(g)", "times": "2", "rev-vdW-DF2": [1.88, 1.88, -3.6, -0.3, 2.0], "r²SCAN+rVV10": [2.06, 2.06, -5.5, -1.9, 0.7], "optB88-vdW": [1.81, 1.81, -2.9, 0.3, 2.5], "RPBE": [1.52, 1.52, 0.2, 2.9, 4.7], "log10_prefactor": 16.3}, {"step": "2 H* → H2*", "times": "1/2", "rev-vdW-DF2": [0.47, 0.48, 7.8, 8.9, 9.7], "r²SCAN+rVV10": [0.49, 0.49, 7.6, 8.8, 9.6], "optB88-vdW": [0.45, 0.48, 8.0, 9.1, 9.9], "RPBE": [0.43, 0.45, 8.3, 9.3, 10.0], "bonds_at_the_saddle": "H–H 1.18 Å", "log10_prefactor": 13.2}, {"step": "H2* → H2(g)", "times": "1/2", "rev-vdW-DF2": [0.52, 0.52, 9.4, 10.3, 10.9], "r²SCAN+rVV10": [0.71, 0.71, 7.3, 8.5, 9.4], "optB88-vdW": [0.41, 0.41, 10.5, 11.2, 11.6], "RPBE": [0.3, 0.3, 11.7, 12.1, 12.5], "log10_prefactor": 14.8}, {"step": "Rh* → Rh(s)", "reaction_energy_eV": {"rev-vdW-DF2": -1.04, "r²SCAN+rVV10": -1.07, "optB88-vdW": -0.93, "RPBE": -0.76}}]}]}, "competing_reactions": {"fastest_steps_of_each_reactant_and_ligand": {"Rh(Me-amd)(CO)2*": [{"step": "Rh(Me-amd)(CO)2* → Rh(CO)2* + Me-amd*", "values": "as above"}, {"step": "Rh(Me-amd)(CO)2* → Rh(Me-amd)(CO)* + CO*", "rev-vdW-DF2": [-0.73, 8.4, 9.3, 10.0], "r²SCAN+rVV10": [-0.8, 8.3, 9.3, 9.9], "optB88-vdW": [-0.68, 0.56, 8.0, 9.0, 9.7], "RPBE": [-0.7, 0.25, 11.3, 11.7, 12.0], "bonds_at_the_saddle": "Rh–C 2.89 Å", "log10_prefactor": 13.9}, {"step": "Rh(Me-amd)(CO)2* → Rh(CH3NC(CH3)NCH2)(CO)2* + H*", "rev-vdW-DF2": [-0.17, 6.2, 7.6, 8.6], "r²SCAN+rVV10": [-0.25, 0.92, 5.7, 7.2, 8.3], "optB88-vdW": [-0.05, 0.97, 5.3, 6.8, 7.9], "RPBE": [0.0, 0.77, 7.3, 8.5, 9.4], "bonds_at_the_saddle": "C–H 2.00 Å", "log10_prefactor": 15.3}, {"step": "Rh(Me-amd)(CO)2* → Rh(Me-amd)(CO)2(g)", "rev-vdW-DF2": [3.02, 3.02, -11.5, -6.0, -2.2], "r²SCAN+rVV10": [3.42, 3.42, -15.7, -9.5, -5.1], "optB88-vdW": [3.05, 3.05, -11.8, -6.2, -2.4], "RPBE": [1.01, 1.01, 10.0, 11.7, 12.9], "log10_prefactor": 20.6}], "Al(CH3CH(CH2)CH3)3*": [{"step": "Al(CH3CH(CH2)CH3)3* → Al(CH3CH(CH2)CH3)2* + CH3CH(CH2)CH3*", "note": "Its lowest proposed path had no saddle. Any further barrier is the height of a pose on that path over the lowest one.", "rev-vdW-DF2": [-0.66, 0.0, 13.0, 13.1, 13.1], "r²SCAN+rVV10": [-0.63, 0.0, 13.0, 13.1, 13.1], "optB88-vdW": [-0.67, 0.0, 13.0, 13.1, 13.1], "RPBE": [-0.79, 0.0, 13.0, 13.1, 13.1], "log10_prefactor": 13.1}, {"step": "Al(CH3CH(CH2)CH3)3* → Al(CH3CH(CH2)CH3)3(g)", "rev-vdW-DF2": [1.73, 1.73, 0.5, 3.8, 6.0], "r²SCAN+rVV10": [2.06, 2.06, -3.0, 0.8, 3.5], "optB88-vdW": [1.77, 1.77, 0.0, 3.4, 5.7], "RPBE": [-0.54, 0.0, 13.0, 13.1, 13.1], "log10_prefactor": 18.9}], "Me-amd*": [{"step": "Me-amd* → CH3NC(CH3)NCH2* + H*", "values": "as above"}], "CO*": [{"step": "CO* → CO(g)", "values": "as above"}, {"step": "CO* → C* + O*", "rev-vdW-DF2": [1.41, 2.69, -16.0, -11.1, -7.7], "r²SCAN+rVV10": [1.41, 2.88, -17.9, -12.7, -9.0], "optB88-vdW": [1.26, 2.67, -15.8, -10.9, -7.5], "RPBE": [1.98, 3.08, -20.1, -14.5, -10.6], "bonds_at_the_saddle": "C–O 1.78 Å", "log10_prefactor": 12.6}], "CH3CH(CH2)CH3*": [{"step": "CH3CH(CH2)CH3* → CH3C(CH2)CH3* + H*", "rev-vdW-DF2": [-0.41, 0.45, 8.9, 9.6, 10.0], "r²SCAN+rVV10": [-0.52, 0.41, 9.3, 9.9, 10.3], "optB88-vdW": [-0.32, 0.54, 7.9, 8.7, 9.3], "RPBE": [-0.17, 0.62, 7.1, 8.1, 8.8], "bonds_at_the_saddle": "C–H 1.39 Å", "log10_prefactor": 13.5}]}, "the_precursor_alone": {"about": "One dose and purge of the precursor on the clean face at 400 °C, in rev-vdW-DF2's simulation.", "gases_given_off_less_taken_up_per_nm2": {"CO(g)": 85000, "Rh(Me-amd)(CO)2(g)": -43000, "CH3NC(CH3)NCH2(g)": 23000, "H2(g)": 22000, "HCN(g)": 20000, "CH3CHNCH3(g)": 19000, "C2H2(g)": 350}, "left_on_each_nm2": {"CN*": 2.1, "C2*": 1.7}, "one_of_its_routes": "Rh(Me-amd)(CO)2(g) → Rh(s) + CH3NC(CH3)NCH2(g) + 2 CO(g) + 1/2 H2(g)", "steps": [{"step": "Rh(Me-amd)(CO)2(g) → Rh(Me-amd)(CO)2*", "values": "as above"}, {"step": "Rh(Me-amd)(CO)2* → Rh(CO)2* + Me-amd*", "values": "as above"}, {"step": "Me-amd* → CH3NC(CH3)NCH2* + H*", "values": "as above"}, {"step": "CH3NC(CH3)NCH2* → CH3NC(CH3)NCH2(g)", "values": "as above"}, {"step": "Rh(CO)2* → Rh(CO)* + CO*", "values": "as above"}, {"step": "Rh(CO)* → Rh* + CO*", "values": "as above"}, {"step": "CO* → CO(g)", "times": "2", "values": "as above"}, {"step": "2 H* → H2*", "times": "1/2", "values": "as above"}, {"step": "H2* → H2(g)", "times": "1/2", "values": "as above"}, {"step": "Rh* → Rh(s)", "values": "as above"}]}, "by_thermodynamics": {"about": "Each reactant's most favourable overall reaction by itself or with the film, whatever its rate, among the calculated solids and this network's gases, by rev-vdW-DF2's free energy at 300 °C.", "Rh(Me-amd)(CO)2": {"reaction": "10/3 RhAl(s) + Rh(Me-amd)(CO)2(g) → 2/3 Al2O3(s) + 2 AlN(s) + 13/3 Rh(s) + 15/4 C(s) + 9/4 CH4(g)", "electronic energy, and free energy at 200, 300 and 400 °C with each gas at 1 bar, in eV": {"rev-vdW-DF2": [-8.71, -8.67, -8.63, -8.59], "r²SCAN+rVV10": [-9.31, -9.28, -9.24, -9.19], "optB88-vdW": [-9.51, -9.48, -9.44, -9.39], "RPBE": [-5.64, -5.6, -5.56, -5.52]}, "agreement": "The functionals agree on the sign at 300 °C, where they differ by up to 3.88 eV, or 47% of its mean size."}, "Al(CH3CH(CH2)CH3)3": {"reaction": "Al(CH3CH(CH2)CH3)3(g) → 1/4 Al4C3(s) + 9/2 C(s) + 27/4 CH4(g)", "electronic energy, and free energy at 200, 300 and 400 °C with each gas at 1 bar, in eV": {"rev-vdW-DF2": [-2.94, -6.81, -7.52, -8.21], "r²SCAN+rVV10": [-3.08, -6.95, -7.65, -8.34], "optB88-vdW": [-2.96, -6.83, -7.54, -8.23], "RPBE": [-3.07, -6.94, -7.64, -8.34]}, "agreement": "The functionals agree on the sign at 300 °C, where they differ by up to 0.13 eV, or 2% of its mean size."}}, "decomposition_in_the_gas": {"method": "Single points in Gaussian bases in our DFT code, on PBE0-D3(BJ) structures, for the single steps that a search with the learned potential OrbMol-v2 found likeliest. Saddles have transition-state theory's rates, and bonds that break without one a ceiling, from rejoining at every collision. The rates are for 10 Pa of the vapour in 100 Pa of N2, and are forward ones alone, so less is lost where the products rejoin. Surfaces, chains and routes of several steps aren't counted, and can be far faster. Against 5 measured rates of silanes' and aluminium alkyls' eliminations at high pressure, the rates were off by a mean factor of 18.1 in ωB97M-V, 19.8 in PBE0-D3(BJ) and 86.0 in r²SCAN-D4. As free-energy barriers, in ωB97M-V, 8 differences between them of over 0.2 eV (0.68 on average) were 29% off, and 100% had the right sign. So ωB97M-V missed our pass mark (tenfold, with differences under 50% off and 85% right in sign). No transition metal's rate was checked, nor the slowing at low pressure. These rates aren't in the simulation.", "Rh(Me-amd)(CO)2": {"fastest_at_400_°C": "Rh(Me-amd)(CO)2 → Rh(Me-amd)(CO) + CO", "log10 of a ceiling on the calculated channels' forward rate per second at 200, 300 and 400 °C": {"ωB97M-V": [-3.4, 0.4, 3.0], "PBE0-D3(BJ)": [-6.4, -2.1, 0.9], "r²SCAN-D4": [-8.4, -3.7, -0.4], "ωB97M(2)": [-6.0, -1.8, 1.2], "CCSD(T)": [-5.2, -1.1, 1.8]}}, "Al(CH3CH(CH2)CH3)3": {"fastest_at_400_°C": "Al(CH3CH(CH2)CH3)3 → AlH(CH3CH(CH2)CH3)2 + CH3C(CH2)CH3", "doubts": ["Some of these results are doubtful; see the notes after them."], "log10 of the calculated channels' forward rate per second at 200, 300 and 400 °C": {"ωB97M-V": [1.4, 3.6, 5.1], "PBE0-D3(BJ)": [2.2, 4.3, 5.7], "r²SCAN-D4": [3.6, 5.4, 6.4], "ωB97M(2)": [1.1, 3.3, 4.9], "CCSD(T)": [1.1, 3.3, 4.9]}, "notes_on_the_results": {"doubts": ["This molecule is one of the check's. At 140 °C and high pressure, ωB97M-V's rate for single molecules is 280 times too fast."]}}}}, "simulated_growth": {"about": "Simulated every 25 °C. Growth is the metal's atoms a nm² in the last cycle, and counts from 0.15. It's unlimited, as in chemical vapour deposition, if it's over 30 or if a dose of the precursor by itself still deposits over a quarter as much after 200 to 1,900 s of it, on the shared steps, which lack any traps or routes that this cycle's add. That deposit may then still be changing, by tenfold or more. What one reactant deposits otherwise is named at about that share, and etching is a net loss of the metal. Such rates assume an endless supply of gas. Self-limited growth needn't be saturated, since the cycle may clear the residues that stop a reactant by itself. A window is where growth is self-limited, the metal's share of the deposit is within 9 at.% of the film's, the precursor doesn't go on depositing with its residues, and no foreign solid is named. One is named only if it's favoured at the end of every dose (in unlimited growth, of the precursor's), among the elements and the incomplete set of compounds, nearly all binary, that were calculated. The face also has to hold over one atom a nm² of each of its foreign elements, even if only in whole ligands, so a solid may be favoured within a window too. Of several, the one that gains most for each of its atoms is named, though another may be more stable. Where the cycles swing, and no solid passes that test in all of them, one that passes it in over half of them is named. All four functionals put every checked deposition from a halide, a carbonyl or RuO4 too far uphill, by about half of its enthalpy's mean size, so a lack of growth, or etching, may be false even where they agree.", "doubt": "Any metal from the precursor by itself grows at this compound face's rates, though it would soon cover the face, so such growth may be false. As the precursor lands, a ligand already lets go of much of its hold on the metal, so its binding includes that, and its first barriers aren't those of the whole molecule. Whether a search finds such a form is partly chance, and can make similar precursors' binding differ by over 2 eV. The precursor's carbon has no sink in the model's main runs, so any that stays shuts the face, and limits the growth by assumption. A lack of deposition by the precursor alone, or a window's upper end, is therefore no sign that it's stable. In the other limit, if its carbon can also become graphite with no barrier, which may be too easy, the precursor alone first goes on depositing at 100 °C in rev-vdW-DF2. Only bare C atoms and chains become graphite, so any other fragments can jam the face, and delay that by over 100 K.", "rev-vdW-DF2": {"outcomes": {"50 °C": "no growth of RhAl", "75 °C": "unlimited growth, off the film's composition", "100 to 125 °C": "unlimited growth, off the film's composition, with solid Al2O3 favoured", "150 to 175 °C": "unlimited growth, off the film's composition, with solid C favoured", "200 to 225 °C": "unlimited growth, off the film's composition, with solid AlN favoured", "250 to 425 °C": "unlimited growth, off the film's composition, with solid C favoured", "450 to 650 °C": "unlimited growth, off the film's composition, with solid C favoured; the co-reactant by itself, from the clean face, goes on depositing its own metal"}, "°C": [100, 150, 200, 250, 300, 350, 400], "Rh in a cycle": [1.5, 30, 550, 4800, 18000, 30000, 42000], "Al in a cycle": [0, 0, 0.045, 4.6, 100, 880, 5500], "Rh from the precursor alone, with no sink for its carbon": [0.78, 30, 560, 4800, 18000, 30000, 42000], "Rh from the precursor alone, if its residues can form solids, and its carbon graphite, with no barrier": [0.78, 31, 570, 4800, 18000, 30000, 52000], "atoms from Al(CH3CH(CH2)CH3)3 alone, in one dose after a long exposure of the clean face": [0, 0, 0.36, 7.9, 94, 460, 1500], "C left in broken ligands by its first dose": [0.016, 0.83, 3.4, 4.8, 4.7, 4.8, 5.6], "at_50_°C_where_the_cycles_give_no_growth": {"left_on_each_nm2": {"Rh(CO)2*": 3.5, "Al(CH3CH(CH2)CH3)*": 2.8, "Al(Me-amd)*": 0.45, "H*": 0.098}, "most_limiting_step": "The face is still slowly filling with N, of which the doses remove less than they bring."}}, "r²SCAN+rVV10": {"outcomes": {"50 to 75 °C": "no growth of RhAl", "100 to 225 °C": "unlimited growth, off the film's composition, with solid Al2O3 favoured", "250 °C": "unlimited growth, off the film's composition", "275 to 475 °C": "unlimited growth, off the film's composition, with solid C favoured", "500 °C": "unlimited growth, with solid C favoured; the co-reactant by itself, from the clean face, goes on depositing its own metal", "525 to 650 °C": "unlimited growth, off the film's composition, with solid C favoured; the co-reactant by itself, from the clean face, goes on depositing its own metal"}, "°C": [100, 150, 200, 250, 300, 350, 400], "Rh in a cycle": [0.84, 17, 360, 5000, 37000, 97000, 120000], "Al in a cycle": [0, 0, 0, 0.035, 9.2, 160, 1100], "Rh from the precursor alone, with no sink for its carbon": [0.4, 17, 360, 5000, 37000, 97000, 120000], "Rh from the precursor alone, if its residues can form solids, and its carbon graphite, with no barrier": [0.4, 17, 360, 5000, 37000, 97000, 120000], "atoms from Al(CH3CH(CH2)CH3)3 alone, in one dose after a long exposure of the clean face": [0, 0, 0.043, 1.0, 15, 150, 830], "C left in broken ligands by its first dose": [0.013, 0.021, 0.12, 0.62, 2.2, 4.3, 4.6], "at_75_°C_where_the_cycles_give_no_growth": {"left_on_each_nm2": {"Rh(CO)2*": 3.4, "Al(Me-amd)*": 3.2, "H*": 1.1, "CO*": 0.12}, "most_limiting_step": "Rh(CO)* → Rh* + CO*, in the dose and purge of Al(CH3CH(CH2)CH3)3. Its barrier on the bare face is 0.38 eV. Made ten times faster both ways, it raises the growth a few cycles later from 0.087 to 0.27, the most of 5 tried that pile up no residue. Over the last 20 of 200 more cycles the mean growth is 0.27 with that haste, and 0.087 without. It makes a bare adatom, which real growth may not need."}}, "optB88-vdW": {"outcomes": {"50 °C": "no growth of RhAl", "75 °C": "unlimited growth, off the film's composition", "100 °C": "unlimited growth, off the film's composition, with solid AlN favoured", "125 to 400 °C": "unlimited growth, off the film's composition, with solid C favoured", "425 to 475 °C": "unlimited growth, off the film's composition, with solid C favoured; the co-reactant by itself, from the clean face, goes on depositing its own metal", "500 to 650 °C": "unlimited growth, off the film's composition, with solid C favoured; a dose converts or removes nearly all of the main solid within reach, so the amounts may depend on that assumed depth; the co-reactant by itself, from the clean face, goes on depositing its own metal"}, "°C": [100, 150, 200, 250, 300, 350, 400], "Rh in a cycle": [2.9, 22, 250, 1600, 6800, 13000, 11000], "Al in a cycle": [0, 0, 0.032, 2.4, 56, 490, 3200], "Rh from the precursor alone, with no sink for its carbon": [1.7, 24, 250, 1600, 6800, 13000, 11000], "Rh from the precursor alone, if its residues can form solids, and its carbon graphite, with no barrier": [1.7, 26, 250, 1800, 7000, 14000, 24000], "atoms from Al(CH3CH(CH2)CH3)3 alone, in one dose after a long exposure of the clean face": [0, 0, 0.17, 3.9, 51, 270, 850], "C left in broken ligands by its first dose": [0.2, 8.6, 13, 4.9, 4.9, 5.2, 7.5], "at_50_°C_where_the_cycles_give_no_growth": {"left_on_each_nm2": {"Rh(CO)2*": 3.5, "Al(Me-amd)*": 2.0, "Al(CH3CH(CH2)CH3)*": 1.2}, "most_limiting_step": "The face is still slowly filling with N, of which the doses remove less than they bring."}}, "RPBE": {"outcomes": {"50 °C": "no growth of RhAl", "75 to 150 °C": "unlimited growth, off the film's composition", "175 to 400 °C": "unlimited growth, off the film's composition, with solid C favoured", "425 to 475 °C": "unlimited growth, off the film's composition", "500 to 650 °C": "unlimited growth, off the film's composition, with solid C favoured"}, "°C": [100, 150, 200, 250, 300, 350, 400], "Rh in a cycle": [2.6, 62, 600, 2700, 9000, 18000, 33000], "Al in a cycle": [0, 0, 0, 0, 0, 0, 0], "Rh from the precursor alone, with no sink for its carbon": [2.5, 62, 600, 2700, 9000, 18000, 33000], "Rh from the precursor alone, if its residues can form solids, and its carbon graphite, with no barrier": [2.5, 62, 600, 2700, 9000, 18000, 34000], "C left in broken ligands by its first dose": [0, 0, 0, 0.0087, 0.13, 0.23, 0.38], "at_50_°C_where_the_cycles_give_no_growth": {"left_on_each_nm2": {"CO*": 4.0, "Rh*": 0.11}, "most_limiting_step": "CO* → CO(g), in the dose and purge of Rh(Me-amd)(CO)2. Its barrier on the bare face is 1.52 eV. Made ten times faster both ways, it raises the growth a few cycles later from 0.1 to 0.32, the most of 7 tried that pile up no residue. Over the last 20 of 200 more cycles the mean growth is 0.32 with that haste, and 0.1 without."}}, "rev-vdW-DF2, if every adsorbate crowds every other": {"50 to 100 °C": "no growth of RhAl", "125 °C": "unlimited growth, off the film's composition", "150 to 175 °C": "unlimited growth, off the film's composition, with solid AlN favoured", "200 to 475 °C": "unlimited growth, off the film's composition, with solid C favoured", "500 to 525 °C": "unlimited growth, with solid C favoured", "550 to 600 °C": "unlimited growth, off the film's composition, with solid C favoured", "625 to 650 °C": "unlimited growth, with solid C favoured"}}, "one_simulated_cycle": {"about": "Cycle 100 of rev-vdW-DF2's simulation at 75 °C, on each nm². Only the largest amounts are given.", "doses": [{"dose": "Rh(Me-amd)(CO)2", "gases_given_off_less_taken_up": {"CO(g)": 0.28, "Rh(Me-amd)(CO)2(g)": -0.16, "CH3NC(CH3)NCH2(g)": 0.15, "H2(g)": 0.043}, "left_after_its_purge": {"Rh(CO)2*": 3.4, "Al(Me-amd)*": 3.2, "H*": 0.18, "CN*": 0.091}, "change_in_solids": {"Rh(s)": 0.069}}, {"dose": "Al(CH3CH(CH2)CH3)3", "gases_given_off_less_taken_up": {"H2(g)": 0.036, "CO(g)": 0.034}, "left_after_its_purge": {"Rh(CO)2*": 3.3, "Al(Me-amd)*": 3.2, "CO*": 0.17, "H*": 0.1, "CN*": 0.092}, "change_in_solids": {"Rh(s)": 0.088}}]}, "simulated_window_up_to_400_°C": {"rev-vdW-DF2": "none", "r²SCAN+rVV10": "none", "optB88-vdW": "none", "RPBE": "none", "agreement": "No functional has one.", "rev-vdW-DF2, if every adsorbate crowds every other": "none"}}